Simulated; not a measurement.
{"film": "amorphous InGaZnO₄", "defect": "one H in an oxygen vacancy", "method": "Plane-wave PAW DFT in VASP 6.6.1, with the potentials In_d, Ga_d_GW, Zn, O and H, at 450 eV, in a periodic amorphous cell of about 72 metal atoms, made self-consistent at the one k-point (¼, ¼, ¼). Each run begins with a rough one in PBEsol, which in a charged cell gives a BRMIX warning, as it starts from neutral atoms. Every run is a single point at a structure that r²SCAN relaxed in our DFT code, in a cell that a learned potential had quenched. A defect's structure is a minimum from a search about one site. It needn't be the lowest there, nor its charge the stable one. The cell has one defect for about 100 O, and a uniform background cancels any charge. Its O are matched to the perfect film's by the least movement, which also names any vacant site, and a distance from the defect is from the nearest of that site and its H. r²SCAN and LAK are meta-GGAs, and HSE06 is a screened hybrid. A shift is a core electron's binding energy, as XPS sees it, less its element's mean in the perfect cell. An initial-state shift has no hole, and is that of the depth of r²SCAN's 1s level, for the metals too. A shift with the hole comes from the cost in total energy of taking an electron from one atom's O 1s, In 3d, Ga 2p or Zn 2p shell and out of the cell, while the valence electrons relax, without spin, and the atoms and the other core electrons are held. That cost less the 1s level's depth is set against its mean over eight O, or two atoms of that metal, drawn at random from the perfect cell, and the difference is added to the initial-state shift. A defect's cell is aligned with the perfect one on the levels of the half of the atoms that lie furthest from the defect. The atoms described are any hydroxyl's O, the nearest metal to any H on metal and, where electrons are trapped, the nearby metal or pair of metals whose spheres gain most s electrons in r²SCAN. Beside an H, those must also match the metals that hold the electrons in our DFT code. If that leaves no O or no metal, the most changed one is added, which is that within 4 Å whose 1s level the defect moves most, up or down. In, Ga and Zn count as bonded to O within 2.65, 2.35 and 2.5 Å, and to H within 2.45, 2.2 and 2.25, and H to O within 1.3.", "film's_making": "The film is modelled by 8 cubic, periodic and stoichiometric cells of 168 atoms, with no surface and no hydrogen of their own. A learned potential cooled each from a melt, at 10 K/ps from 1,900 to 700 K, at no pressure. r²SCAN relaxed the cells to zero pressure, though a cube keeps a shear stress of about 1 GPa, and aged them: it put a vacancy (neutral, and +2) or a proton at each O, or a hydride beside each metal atom, relaxed, undid that and relaxed again, and kept any form that was over 0.04 eV lower with no O–O or metal–metal bond. A wider search can still find lower ones. A sputtered or ALD film isn't made so, and its structure may differ.", "known_errors": "An initial-state shift can have the wrong sign beside a defect: in our first 450 or so defects, r²SCAN's hole added 0.4 to 1.0 eV at a hydroxyl, and took 0.3 to 1.0 eV from a metal with trapped electrons, 0.2 ± 0.1 from a hydride's metal and 0.1 ± 0.2 from an O beside a vacancy. Beside a charged defect that was alone, with no free carriers, the shifts would be roughly 0.2 eV higher for each positive charge and lower for each negative one, which can be 100% of them, and that isn't added. The few drawn atoms leave the zero of the shifts with a hole unsure by about 0.04 eV, or 8% of a shift of 0.5 eV. In five defects' cells, a cutoff of 600 eV or four k-points moved r²SCAN's shifts by at most 0.01 eV, or 2% of their mean size. Between gases, such shifts were within about 5% of those of PySCF with all electrons, though each metal had only two or three gases. No larger cell was tried, and no second code has repeated a film.", "lab_check": "Against hydroxyls' measured O 1s shifts in eight crystalline hydroxides and oxyhydroxides, r²SCAN's were 14% (0.16 eV) off on average, mostly too small, which passes our bar of 25%. LAK's and HSE06's were 12% off. In amorphous InGaZnO₄, ZnGa₂O₄ and ZnAl₂O₄, seven separations of O 1s from a metal's line, less the same in that metal's own oxide, were 92% (0.23 eV) off in r²SCAN, which misses that bar, though the sources themselves scatter by 0.1 to 0.3 eV. The shifts of metal–metal bonds in GaSe and InSe had the right sign and were 33% too small, but are too few for a test. No shift at a vacancy or a hydride was checked.", "series": "XPS shifts: single H atoms in oxygen vacancies in amorphous InGaZnO₄", "cell": {"name": "cell 1, site 94, from a later search", "atoms_with_no_defect": "In24 Ga24 Zn24 O96", "side_Å": 12.93, "film's_density_g/cm³": 5.84}, "charge": "−1", "hydrogen_is": "H on metal", "metals_about_the_vacant_site_in_the_perfect_film": "In3", "atoms_within_4_Å_of_the_defect_or_described_below,_by_their_numbers_in_this_cell,_xyz_in_Å": "the vacant site: -1.57 -0.34 -0.57; H 167: 0.00 0.00 0.00; In 13: -1.50 1.21 0.05; In 3: 0.30 -1.53 -0.78; In 17: -3.06 -0.74 -1.58; O 72: 1.99 0.85 0.65; O 127: -1.02 0.41 2.05; O 153: 0.94 0.03 -2.22; O 139: -0.88 -2.67 -1.96; O 162: -0.26 -2.56 1.10; O 101: -0.32 2.74 0.89; In 7: 0.76 1.63 2.29; O 121: -1.35 2.35 -1.80; In 21: 2.30 1.41 -1.34; O 166: -4.48 -0.71 0.16; Zn 51: -0.62 1.14 -3.07; O 86: -2.04 -0.01 -3.65; In 2: -1.60 -1.55 2.39; O 126: -4.17 1.17 -1.92; O 165: 1.89 -2.79 -0.40; O 76: -2.86 -2.84 1.41; O 94: -3.42 2.51 0.28; O 158: 2.20 -1.56 2.24; Ga 35: 3.23 -0.30 1.39; Ga 38: -4.57 1.09 0.74; O 136: -3.67 -2.45 -2.86; Zn 65: -3.26 2.84 -1.78; Ga 42: 1.43 -3.35 1.31", "about_this_form": ["A wider search in r²SCAN has since found a lower form at this site and charge.", "In r²SCAN this form's highest filled level lies over the conduction edge or within 0.3 eV of it, so in a larger cell the band may take its electrons.", "Its H is bonded as at charge +1, and metals nearby trap the two further electrons. Except in Ga-rich films with no In, such forms nearly always lie over their site's form at +1 in HSE06, even with the Fermi level at the conduction edge."], "atoms": [{"line": "O 1s of atom 94", "is": "the most changed O within 4 Å", "neighbours_(and_how_many_O_each_metal_has)": "Ga at 1.89 Å (4 O), Zn at 1.91 Å (3 O), Zn at 2.09 Å (4 O), In at 2.33 Å (4 O)", "from_the_defect_Å": 3.5, "in_the_perfect_film": "Ga at 1.90 Å (4 O), Zn at 1.93 Å (3 O), Zn at 2.14 Å (4 O), In at 2.19 Å (5 O)", "moved_from_there_Å": 0.04, "initial-state_shift_in_r²SCAN_eV": 0.49, "of_which_the_change_from_the_perfect_film_eV": -0.41, "shift_with_the_hole_eV": {"r²SCAN": 0.29, "LAK": 0.25, "HSE06": 0.26}}, {"line": "In 3d of atom 3", "is": "the nearest metal to an H on metal", "neighbours": "O at 2.02, 2.07, 2.22 and 2.22 Å; H at 1.74 Å; nearest metal Ga at 3.00 Å", "from_the_defect_Å": 1.74, "in_the_perfect_film": "O at 2.04, 2.09, 2.12, 2.15 and 2.17 Å; nearest metal Ga at 3.03 Å", "moved_from_there_Å": 0.11, "initial-state_shift_in_r²SCAN_eV": -0.4, "of_which_the_change_from_the_perfect_film_eV": 0.14, "shift_with_the_hole_eV": {"r²SCAN": -0.6, "LAK": -0.66, "HSE06": -0.67}}, {"line": "In 3d of atom 17", "is": "a metal with a share of the trapped electrons", "neighbours": "O at 2.23, 2.23, 2.25 and 2.41 Å; nearest metal In at 2.98 Å", "from_the_defect_Å": 1.84, "in_the_perfect_film": "O at 2.06, 2.11, 2.17, 2.18 and 2.28 Å; nearest metal Ga at 3.16 Å", "moved_from_there_Å": 0.24, "s_electrons_gained_in_r²SCAN": 0.19, "initial-state_shift_in_r²SCAN_eV": 0.15, "of_which_the_change_from_the_perfect_film_eV": -0.1, "shift_with_the_hole_eV": {"r²SCAN": -0.55, "LAK": -0.54, "HSE06": -0.63}}, {"line": "In 3d of atom 13", "is": "a metal with a share of the trapped electrons", "neighbours": "O at 2.10, 2.17, 2.21 and 2.33 Å; H at 1.93 Å; nearest metal In at 2.98 Å", "from_the_defect_Å": 1.68, "in_the_perfect_film": "O at 2.04, 2.05, 2.13, 2.16 and 2.19 Å; nearest metal Zn at 3.03 Å", "moved_from_there_Å": 0.37, "s_electrons_gained_in_r²SCAN": 0.05, "initial-state_shift_in_r²SCAN_eV": 0.0, "of_which_the_change_from_the_perfect_film_eV": 0.15, "shift_with_the_hole_eV": {"r²SCAN": -0.67, "LAK": -0.75, "HSE06": -0.76}}], "other_atoms_within_4_Å": {"columns": "the atom (and its neighbours), its distance from the defect in Å, its initial-state shift in r²SCAN, and the change in that from the perfect film, in eV", "rows": ["O 72 (In2Ga) 2.26 -0.19 -0.39", "O 127 (In3Zn) 2.33 -0.04 -0.15", "O 153 (In2GaZn) 2.41 0.18 -0.17", "O 139 (In2Zn) 2.79 -0.65 0.29", "O 162 (In2GaZn) 2.80 -0.40 -0.09", "O 101 (In2Zn) 2.90 -0.80 -0.30", "In 7 (5 O) 2.91 -0.02 -0.09", "O 121 (InZn3) 2.96 0.04 -0.16", "In 21 (5 O) 3.02 0.43 -0.06", "O 166 (In2Ga) 3.02 -0.43 -0.23", "Zn 51 (4 O) 3.06 0.07 -0.02", "O 86 (InGaZn2) 3.13 0.10 -0.28", "In 2 (5 O) 3.20 -0.23 -0.06", "O 126 (InGaZn) 3.29 -0.39 -0.38", "O 165 (InGaZn) 3.39 -0.40 0.11", "O 76 (InGaZn) 3.44 -0.44 0.04", "O 158 (Ga3) 3.51 0.08 0.03", "Ga 35 (4 O) 3.53 -0.13 -0.10", "Ga 38 (4 O) 3.57 -0.18 -0.22", "O 136 (In2Ga) 3.75 -0.02 -0.21", "Zn 65 (4 O) 3.80 0.26 -0.23", "Ga 42 (5 O) 3.87 0.04 0.04"]}, "initial-state_shifts_in_r²SCAN_of_the_cell's_95_O": {"mean_change_from_the_perfect_film_of_the_15_within_4_Å_eV": -0.15, "greatest_eV": {"here": 0.73, "at_the_same_sites_in_the_perfect_film": 0.9}, "number_over_+0.8_eV": {"here": 0, "at_the_same_sites_in_the_perfect_film": 1}}, "rough_addition_to_the_shifts_beside_the_defect_if_it_were_alone,_with_no_background_or_free_carriers,_as_a_point_charge_in_the_film's_calculated_static_permittivity_eV": -0.2, "mean_seconds_for_one_hole_on_16_vCPUs,_with_the_last_two_starting_from_r²SCAN's_orbitals": {"the start in PBEsol": 258, "r²SCAN": 506, "LAK": 574, "HSE06": 2914}, "run_times": ["r²SCAN ground state, with core levels and field gradients, in VASP, 2 runs (168 atoms): 577 to 623 s each on 16 vCPUs (AMD EPYC).", "single points with a core hole in r²SCAN, then LAK, then HSE06, in VASP, 4 runs (168 atoms): 2,759 to 5,701 s each on 16 vCPUs (AMD EPYC, Intel Xeon).", "LAK ground state, with core levels and field gradients, in VASP (168 atoms): 1,193 s on 16 vCPUs (Intel Xeon).", "HSE06 ground state, with core levels and field gradients, in VASP (168 atoms): 4,013 s on 16 vCPUs (Intel Xeon)."]}